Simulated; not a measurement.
{"property": "capture of carriers at a defect's level", "host": "α-quartz SiO₂", "formula": "SiO2", "space_group": "P3_221", "defect": "As on a site of Si next to an interstitial O", "symbol": "As_Si–O_i", "level": "(0/-1)", "method": "Every value is calculated by DFT, and not measured, in our plane-wave PAW DFT code. Each is under its method's name: the screened hybrid HSE06; DD-r²SCAN, which is r²SCAN with a share of 1/ε∞ = 0.417 of unscreened exact exchange; the middle-range hybrid HISS; or plain r²SCAN, whose gap is too narrow. The cell has 144 sites, on r²SCAN's lattice, with one mean-value k-point and smooth cutoffs centred on 510 eV (HSE06 and HISS) and 540 eV (DD-r²SCAN and r²SCAN). Each charge's start came from a search of many sites, shapes and spins in r²SCAN and HSE06, on an earlier build. HSE06 relaxed those starts. To find two states that a downhill path joins, one charge's structure is then given the other charge and relaxed. Each method relaxed both states at those spins, and followed each along the line through the minima, with closed shells kept unpolarised. Lower electronic states were searched for at both minima's structures, and not at the other points. The points take a looser SCF tolerance than the default, which moved a test's energy by under 0.2 meV. Where the carrier leaves its orbital on the defect, the difference of the two curves is extended as a straight line. Levels have Kumagai and Oba's correction (Phys. Rev. B 89, 195205), and count from that method's own band edges. The ions beyond the cell are added, as a second vibration that a point charge displaces, to the relaxation energies, Huang–Rhys factors, light, barriers and cross-sections. Cross-sections follow Alkauskas, Yan and Van de Walle (Phys. Rev. B 90, 075202), on each method's anharmonic curves. All take HSE06's electron–phonon coupling with the bands within 26 meV of the edge, uncorrected for the cell's charge, and a point charge's Sommerfeld factor at HSE06's harmonic mean mass. That analysis is by our own code. There is no spin–orbit coupling, dispersion term, vibrational entropy or narrowing of the gap by vibrations.", "lab_check": {"result": "This kind missed most of the marks that were set before it was compared with measurements. Only its levels passed. The figures are HSE06's, mostly for Si, Ge and GaN, and no gate oxide or silicon nitride was checked.", "levels": "Passed in HSE06 and DD-r²SCAN, and missed in the other two. 55 of 57 were found, and missed by 0.13 eV on average (10% of the gap), and by up to 0.67. DD-r²SCAN's missed by 0.13, HISS's by 0.18 and r²SCAN's by 0.28. Differences within a host missed by 0.14 eV, which is 90% of their mean size, though those over 0.2 eV had the right sign in 93% of pairs. The only three in oxides (Ga₂O₃ and ZnO) were all about 0.4 eV too shallow (34 to 71% of their depth). HSE06's gaps of GaN and AlN are 8% too narrow, and the other hybrids' 5 to 16% too wide. Oxides' gaps may be further off.", "relaxation_energies": "Missed. 20 were too large by 0.17 eV on average (53% of the measured mean), as an offset and not a factor, and the other hybrids' were larger still. In GaN about 0.07 eV of that comes from how the measured ones are defined. Changes within a host were good to 28%, and those over 0.1 eV had the right sign in 96% of pairs. Ten phonon energies were 37% too low, largely as they leave out the ions beyond the cell.", "light": "Missed. All 16 energies were too low, by 0.45 eV on average (17%; DD-r²SCAN's missed by 12% and HISS's by 11%) and by up to 1.3 in ZnO, though changes over 0.2 eV within a host all had the right sign. Ten widths in GaN were within 11% on average, but their order was unreliable.", "cross_sections": "Missed badly. 30 of 44 got a value. The 16 that release under three times their relaxation energy were off by a median factor of 10, and by up to 10⁵. The other 14 were off by a median factor of about 6,000, and by up to 10¹⁰ or more, nearly all too low, as were all 7 at attractive centres.", "barriers": "Missed. The cross-sections' own had a value for only 11, which missed by 0.02 eV on average, or as much as their size. Of the 16 classical barriers on the curves, 8 were under 0.1 eV, and the rest were 0.12 to 2.3 eV. So a high barrier or a small cross-section here doesn't show that the real capture is slow."}, "known_error": "A random sample, of 69 levels of 25 defects, was repeated in HSE06 in a cell about twice as large, at one k-point. In gaps over 2 eV the levels moved by 0.3% of the gap on average, the relaxation energies by 1.5% of their mean and the barriers by 5% of theirs. In narrower gaps those were 1.3%, 7% and 27%, the last mostly in a few cases. Cross-sections typically moved under twofold, but at worst by over 10⁵ (in Ge). By the later, fuller set of those repeats, about one in nine distances between the minima, and one in seven Huang–Rhys factors, moved by 10% or more. Searching 26 crossings in all coordinates changed their barriers by about 20% of their mean, and lowered 5 by over 0.1 eV. In a small cell, VASP's HSE06 repeated 172 sums of the two relaxation energies to 0.3% of their mean in the wider gaps, and to 0.5% in the narrower. In one more it ended in another electronic state, and was 55% higher. A barrier that rests on an extended curve is rough. Searching 61 defects again, with three times the random moves, found a lower state at 7 of their 183 stable charges (4%).", "definitions": "Q is the mass-weighted distance along the straight line from the higher charge's minimum (x = 0) to the lower's (x = 1). A charge's relaxation energy is its energy at the other's structure above its own minimum. Its phonon energy is from the cell's curvature along Q about that minimum, and its Huang–Rhys factor counts the phonons in its relaxation. A barrier on the curves is the least classical energy at which the two states meet, with the carrier at its band's edge. Tunnelling or a crossing off the line can make a real activation energy far lower, and a repulsive centre's field adds to it. Marcus's is (released − λ)²/4λ, for the mean relaxation energy λ, where the two are within twofold. A capture is inverted if it releases more than the final charge's relaxation energy. Light's energies are vertical ones, between the level and that band's edge. They're given where they lie in the gap and both charges keep the carrier on the defect, and don't show that it glows. A width is at half height, for a Gaussian. It takes one vibration along the line for all those in the cell, and so is narrower than they would give wherever soft and stiff ones both take part. A cross-section is for direct capture by many phonons alone, into one final structure, and is the coefficient over √(3kT/m), with the density-of-states mass. It leaves out capture through excited or hydrogen-like states, other vibrations, Auger capture and light, so a real one can be far larger. The carrier is taken to be in its band, though many oxides trap holes by themselves. A host's atom between the sites, with an empty site beside it, has sometimes just swung aside by about 1 Å, with its bonds whole. A small v is a vacancy.", "notes_with_values_in_HSE06_unless_they_name_another_method": ["Some of these results are doubtful; see the notes after them."], "band_gap_eV": {"HSE06": 7.82, "DD-r²SCAN": 10.58, "HISS": 8.97, "r²SCAN": 6.61}, "level_above_valence_band_eV": {"HSE06": 3.05, "DD-r²SCAN": 4.96, "HISS": 3.78, "r²SCAN": 2.28}, "distance_between_the_minima_u½Å": {"HSE06": 12.18, "DD-r²SCAN": 10.96, "HISS": 11.37, "r²SCAN": 12.52}, "longest_move_of_an_atom_Å": {"HSE06": 1.58, "DD-r²SCAN": 1.35, "HISS": 1.42, "r²SCAN": 1.63}, "part_of_each_relaxation_energy_from_ions_beyond_the_cell_eV": 0.33, "states": [{"charge": 0, "net_spin_μB": 1, "structure_in_HSE06": "One O lies between the sites, with 1 As at 1.71 Å and 4 O at 2.19 to 2.72 Å. One As lies on a 4-fold site of Si, with 5 O at 1.71 to 1.78 Å. Those two atoms are 1.71 Å apart.", "relaxation_energy_eV": {"HSE06": 2.03, "DD-r²SCAN": 2.54, "HISS": 2.4, "r²SCAN": 1.68}, "phonon_energy_meV": {"HSE06": 26, "DD-r²SCAN": 24, "HISS": 25, "r²SCAN": 26}, "Huang_Rhys_factor": {"HSE06": 68.0, "DD-r²SCAN": 93.0, "HISS": 86.0, "r²SCAN": 55.0}}, {"charge": -1, "net_spin_μB": 0, "structure_in_HSE06": "One O lies between the sites, with 1 Si at 1.70 Å and 1 As at 1.76 Å. One As lies 0.32 Å from a 4-fold site of Si, with 5 O at 1.71 to 1.78 Å. Those two atoms are 1.76 Å apart.", "relaxation_energy_eV": {"HSE06": 2.06, "DD-r²SCAN": 1.99, "HISS": 2.0, "r²SCAN": 1.94}, "phonon_energy_meV": {"HSE06": 43, "DD-r²SCAN": 43, "HISS": 43, "r²SCAN": 42}, "Huang_Rhys_factor": {"HSE06": 42.0, "DD-r²SCAN": 41.0, "HISS": 42.0, "r²SCAN": 41.0}}], "electron_capture": {"reaction": "As_Si–O_i(0) + e⁻ → As_Si–O_i(-1)", "centre": "neutral", "energy_released_eV": {"HSE06": 4.78, "DD-r²SCAN": 5.62, "HISS": 5.19, "r²SCAN": 4.33}, "barrier_on_the_curves_eV": {"HSE06": "not found, as the level stops moving", "DD-r²SCAN": "not found, as the level stops moving", "HISS": "not found, as the level stops moving", "r²SCAN": "not found, as the level stops moving"}, "Marcus's_barrier_eV": {"HSE06": 0.91, "DD-r²SCAN": 1.24, "HISS": 1.02, "r²SCAN": 0.87}, "emitted_light_eV": {"HSE06": 2.72, "DD-r²SCAN": 3.63, "HISS": 3.19, "r²SCAN": 2.38}, "absorbed_light_that_frees_the_carrier_eV": {"HSE06": 6.81, "DD-r²SCAN": 8.16, "HISS": 7.6, "r²SCAN": 6.0}, "no_cross_section": "The curves give none."}, "hole_capture": {"reaction": "As_Si–O_i(-1) + h⁺ → As_Si–O_i(0)", "centre": "attractive", "energy_released_eV": {"HSE06": 3.05, "DD-r²SCAN": 4.96, "HISS": 3.78, "r²SCAN": 2.28}, "barrier_rests_on_an_extended_curve_in": "HSE06 and HISS", "barrier_on_the_curves_eV": {"DD-r²SCAN": "not found, as too few points count", "HISS": "0.6 to 1.0, by where the extension begins", "r²SCAN": "not found, as the level stops moving"}, "Marcus's_barrier_eV": {"HSE06": 0.12, "DD-r²SCAN": 0.8, "HISS": 0.28, "r²SCAN": 0.03}, "emitted_light_eV": {"HSE06": 1.01, "DD-r²SCAN": 2.42, "HISS": 1.38, "r²SCAN": 0.6}, "its_width_at_0_K_eV": {"DD-r²SCAN": 0.53, "r²SCAN": 0.48}, "absorbed_light_that_frees_the_carrier_eV": {"HSE06": 5.1, "DD-r²SCAN": 6.95, "HISS": 5.78, "r²SCAN": 4.22}, "doubts_on_the_cross_section": "With the coupling at As_Si–O_i(-1) instead, HSE06 gives 2e-16 cm², though that coupling may be another orbital's. A value over 1.0e-14 cm² passes what s-wave scattering allows at 300 K, so it only shows that the capture is very fast.", "direct_multiphonon_cross_section_at_300_K_cm²": {"HSE06": 1.2e-14}, "in_HSE06": {"coupling_eV_per_u½Å": 0.0067, "coupling_taken_at": "As_Si–O_i(0)", "Sommerfeld_factor_at_300_K": 63.0, "coefficient_at_300_K_cm³_per_s": 6.8e-08, "cross_section_cm²": {"150 K": 1.9e-14, "450 K": 1.1e-14}, "its_activation_energy_near_300_K_eV": -0.01}}, "agreement_between_methods": {"the_level_lies": {"in the gap's lower half": "HSE06, DD-r²SCAN, HISS and r²SCAN"}, "the_electron's_capture_is": {"inverted": "HSE06, DD-r²SCAN, HISS and r²SCAN"}, "the_hole's_capture_is": {"inverted": "HSE06, DD-r²SCAN, HISS and r²SCAN"}, "range_of_λ_among_the_hybrids_as_percent_of_its_mean": 10}, "atoms_in_HSE06": {"orbital_that_takes_the_carrier": "By Löwdin's projections at x = 0.5 and one k-point, which can make like atoms differ, it has 76% on O1 (mostly p), 12% on O4 (mostly p) and 9% on O5 (mostly p), and 0% on the half of the atoms that is furthest from the defect.", "bonds_and_near_distances_that_change_most_Å_from_0_to_-1": ["Si2–O1 3.559 → 1.836", "O1–O5 2.19 → 2.49", "Si2–O7 1.602 → 1.709", "Si2–O4 1.607 → 1.699", "Si2–O6 1.610 → 1.678", "Si1–O3 1.642 → 1.585", "Si2–O8 1.607 → 1.647"], "columns": "atom | place at x = 0, in Å from the defect's middle | move to x = 1, in Å | moments at x = 0 and 1, in μB | Bader charges likewise", "nearest_atoms": ["O1 | 0.28 0.81 -0.04 | 1.08 -0.89 0.74 | 0.78 0.00 | -0.70 -1.34", "As1 | -0.28 -0.81 0.04 | 0.24 -0.17 0.21 | 0.01 0.00 | 3.10 3.04", "O2 | -0.27 -2.02 -1.17 | 0.18 0.11 -0.05 | 0.00 0.00 | -1.44 -1.47", "O3 | -1.20 -1.40 1.35 | -0.32 0.04 -0.30 | 0.00 0.00 | -1.45 -1.49", "O4 | 1.30 -1.24 0.65 | -0.57 -0.96 0.62 | 0.03 0.00 | -1.48 -1.44", "O5 | -1.65 0.01 -0.72 | 0.88 0.44 0.23 | 0.16 0.00 | -1.41 -1.50", "Si1 | -2.72 -1.16 1.95 | -0.14 0.07 -0.09 | 0.00 0.00 | 3.35 3.35", "Si2 | 2.26 -1.39 1.93 | -0.24 0.10 -0.03 | 0.00 0.00 | 3.35 3.33", "O6 | 2.18 -0.11 2.91 | -0.06 0.06 0.12 | 0.00 0.00 | -1.68 -1.67", "O7 | 1.84 -2.71 2.73 | 0.32 0.18 0.35 | 0.00 0.00 | -1.67 -1.65", "O8 | 3.76 -1.53 1.37 | -0.25 0.07 -0.15 | 0.00 0.00 | -1.67 -1.68"]}, "curves_in_HSE06": {"columns": "x | Q in u½Å | the cell's energy in eV above its own minimum, of As_Si–O_i(0) | of As_Si–O_i(-1). Brackets mark a point that the curve leaves out, as one charge's electrons are changing their state there or before it, and a dash one that wasn't obtained.", "points": ["-0.40 | -4.93 | 2.601 | 4.266", "-0.30 | -3.68 | 1.409 | 3.173", "-0.20 | -2.49 | 0.617 | 2.426", "-0.12 | -1.40 | 0.185 | 1.986", "0.00 | 0.00 | 0.000 | 1.724", "0.10 | 1.22 | 0.113 | 1.716", "0.20 | 2.44 | 0.390 | 1.834", "0.30 | 3.65 | 0.733 | 1.981", "0.40 | 4.87 | 1.051 | 2.061", "0.50 | 6.09 | 1.283 | 1.990", "0.60 | 7.31 | 1.408 | 1.725", "0.70 | 8.53 | 1.450 | 1.277", "0.80 | 9.74 | 1.465 | 0.728", "0.90 | 10.96 | 1.535 | 0.229", "1.00 | 12.18 | (1.699) | 0.000", "1.08 | 13.19 | (2.035) | 0.237", "1.13 | 13.75 | (2.432) | 0.631", "1.18 | 14.41 | (3.214) | 1.442", "1.23 | 15.03 | – | 2.653"]}, "host_crystal": {"primitive_cell_Å": ["4.9192 0.0000 0.0000", "-2.4596 4.2602 0.0000", "0.0000 0.0000 5.4160"], "supercell_matrix": [[-2, 1, 0], [-2, -3, 0], [2, 1, 2]], "nearest_image_Å": 13, "means_over_directions_in_r²SCAN": {"optical_permittivity": 2.4, "static_permittivity": 4.5, "mean_longitudinal_optical_phonon_meV": 124}, "masses_of_one_band_and_valley_in_HSE06": {"electron": {"density_of_states": 0.49, "harmonic_mean": 0.49}, "hole": {"density_of_states": 4.2, "harmonic_mean": 3.0}}}, "notes_on_the_results": {"notes_with_values_in_HSE06_unless_they_name_another_method": ["This As_Si–O_i(-1) lies 0.17 eV above the lowest that was found at that charge, and so is metastable. The level between the two charges' lowest states is at 2.88 eV from the valence band's edge.", "In HSE06, DD-r²SCAN, HISS and r²SCAN the level stops moving along the line before it reaches the conduction band. An excited state, which an extended curve may follow, or other motions could still take it there, so this doesn't show that electrons are captured slowly.", "In HSE06 and HISS the carrier changes its orbital on the defect between the minima. The curves keep to one orbital, so barriers beyond that change are less sure.", "In HSE06, DD-r²SCAN, HISS and r²SCAN a curve has a hump between the minima, so the straight line is a poor path, and its barriers, phonon energies and cross-sections may be far off.", "In HISS the range of the hole's barrier includes an extension from a point at which two orbitals seem to mix, which tends to be too high.", "In r²SCAN the level stops moving along the line before it reaches the valence band. An excited state, which an extended curve may follow, or other motions could still take it there, so this doesn't show that holes are captured slowly.", "A level that involves a strongly relaxed state can depend on the cell. "]}, "run_times": ["HSE06 relaxation and search for lower electronic states in our DFT code, 4 runs (145 atoms): 17 to 39 s each on one H100.", "HSE06 in our DFT code: both charges' relaxations, the points of both curves, and the searches for lower electronic states (145 atoms): 172 s on one H100.", "HSE06 relaxation of the perfect supercell, and band edges in the primitive cell, in our DFT code (144 atoms): 15 s on one H200.", "HSE06 electron–phonon couplings with the band edges in our DFT code (145 atoms): 125 s on one H100.", "DD-r²SCAN in our DFT code: both charges' relaxations, the points of both curves, and the searches for lower electronic states (145 atoms): 292 s on one H100.", "DD-r²SCAN relaxation of the perfect supercell, and band edges in the primitive cell, in our DFT code (144 atoms): 14 s on one H200.", "HISS in our DFT code: both charges' relaxations, the points of both curves, and the searches for lower electronic states (145 atoms): 213 s on one H100.", "HISS relaxation of the perfect supercell, and band edges in the primitive cell, in our DFT code (144 atoms): 24 s on one H200.", "r²SCAN in our DFT code: both charges' relaxations, the points of both curves, and the searches for lower electronic states (145 atoms): 681 s on 32 vCPUs (Intel Xeon 6975P-C).", "r²SCAN relaxation of the perfect supercell, and band edges in the primitive cell, in our DFT code (144 atoms): 10 s on 32 vCPUs (AMD EPYC)."]}